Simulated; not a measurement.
{"title": "CH₃(g) + H* → CH₄(g), at a surface C atom on H-covered diamond(111)", "sort": "abstraction by a radical", "process": "epitaxy on diamond from the vapour, or its doping, pretreatment or contamination", "equation": "CH₃(g) + H* → CH₄(g)", "surface": "H-covered diamond(111): unreconstructed. Each dangling bond bears H. The site is a surface C atom. In the equation, * marks a group on the surface.", "molecules": ["the methyl radical"], "series": [{"series": "abstraction by a radical, as the reaction changes (crystal: diamond; face: (111); cover of the other sites: H; at a surface C atom)", "what_changes": "the reaction", "here": "CH₃(g) + H* → CH₄(g)"}, {"series": "abstraction by a radical, as the face changes (reaction: CH₃(g) + H* → CH₄(g); crystal: diamond; cover of the other sites: H; at a surface C atom)", "what_changes": "the face", "here": "(111)"}, {"series": "abstraction by a radical, as the crystal changes (reaction: CH₃(g) + H* → CH₄(g); face: (111); cover of the other sites: H)", "what_changes": "the crystal", "here": "diamond, at a surface C atom"}], "method": {"slab": "The slab has 6 atomic layers, and was built at the bulk's r²SCAN+rVV10 lattice constants. Its lowest two layers are held, as is the underside's ending of H. The top's reconstruction and cover were chosen, and weren't tested against others. For this record DFT relaxed all but the 48 held atoms of the slab's 128 (C₉₆H₃₂), in a periodic cell of 10.06 by 10.06 Å at 120° (0.88 nm²) that is 22.5 Å high.", "dft": "Plane-wave PAW DFT in our DFT code, with a cutoff of 510 eV (around which the plane waves fade out), a 2×2 mesh of k-points shifted from Γ by 0.5 and 0.5 of a step, Gaussian smearing of 0.02 eV and a dipole correction. Each gas is one molecule in a box, at the same cutoff. Structures were converged on r²SCAN+rVV10's own forces, to 0.03 eV/Å unless a doubt says otherwise, by our optimiser, in which a learned potential only chooses the next point. Each energy is then a single point with a search for lower electronic states, magnetic ones included. The values in HSE06-D3(BJ), rev-vdW-DF2, RPBE and ωB97M-V are such single points on r²SCAN+rVV10's structures, and not those methods' own minima or saddles. RPBE has no dispersion term, so can put a state that dispersion binds, as it does a large adsorbed molecule, far too high.", "search": "Paths were searched with the potential PET-MAD (PET-MAD-S 1.6, learned from r²SCAN without spin), with D3(BJ) added. From 1 choice of reacting atoms it relaxed 80 poses with the bonds half made, tried to climb from 6 of them to saddles, and drove the bonds from 10 other starts, and found 10 paths, repeats included. One of the lowest paths was then tried in DFT. Each saddle has a negative curvature in DFT, and was followed down on both sides. A lower path, or another reaction altogether, may exist. Any barrier between the gas and the path's start wasn't searched for in DFT.", "clusters": "A value “on a cluster” is the slab's in ωB97M-V, plus the named method's less ωB97M-V's on C5H13, which is cut from each structure around the reacting atoms, with H on its 9 cut bonds. A gas is its own cluster. Those runs are our DFT code's, all-electron and scalar-relativistic, with the functionals in x2c-TZVPPall with added diffuse functions, and with no counterpoise correction. CCSD(T) is on restricted Hartree–Fock orbitals, with a frozen core and frozen natural orbitals, in x2c-TZVPPall, and MP2 adds the step to x2c-QZVPPall with diffuse functions, without extrapolating. Whatever the cluster leaves out, such as most of a molecule's binding by dispersion, stays the hybrid's. As a test of the cut, the change from r²SCAN+rVV10 to ωB97M-V in the barrier differs by 0.00 eV between cluster and slab, or 1% of that value.", "zero_point_terms": "They are harmonic, from the vibrations of 9 atoms at and around the reacting bonds, with all the others held. Each is for r²SCAN+rVV10's own states, and needn't suit a method whose value is between others.", "warnings": "The optimiser's points go through the program's interface for dynamics, which can warn of a trajectory's energy whenever the search jumps to an unrelated structure. A real change of electronic state at a given structure shows against its single point, and is then listed as a doubt."}, "known_errors": ["This sort of step missed our check against measurements. Against 3 measured activation energies for an H atom to take hydrogen from silicon or diamond, with zero-point terms added and the lowest of our mechanisms for each, r²SCAN+rVV10 was off by 0.15 eV on average (131% of their mean size), and too low in each. Most of that error is diamond's, as silicon has almost no barrier.", "In 94 random steps of this kind, a second search with two to four times the tries found a path more than 0.1 eV lower, or one with no barrier, in 6, where barriers averaged 1.0 eV. Six slower ones hadn't ended, and neither search can find a mechanism that wasn't among its routes.", "On our structures, mostly of non-metals, VASP's single points repeated 133 of r²SCAN+rVV10's barriers to 0.008 eV on average (1% of their mean size), and 159 reaction energies to 0.012 eV (1%). A finer k-mesh moved such values by under 0.01 eV on average (under 1%), and by 0.17 eV at most.", "Energies are electronic ones, extrapolated to no smearing, with no zero-point, thermal or entropy terms and no spin–orbit coupling. They hold for this slab and coverage, and the slab's size wasn't varied for this case."], "reacting_bonds": {"site_and_mechanism": "the radical bonds to the H atom", "bonds_to_form": ["C129–H127"], "bonds_to_break": ["C6–H127"]}, "outcome": "One saddle was found on the path.", "values": [{"quantity": "barrier", "definition": "The energy of the saddle less that of the path's start.", "eV": {"r²SCAN+rVV10": 0.35, "CCSD(T) on a cluster": 0.55, "HSE06-D3(BJ)": 0.38, "rev-vdW-DF2": 0.23, "RPBE": 0.43, "ωB97M-V": 0.53}, "agreement": "The slab's 4 methods with dispersion span 0.30 eV, or 86% of r²SCAN+rVV10's value.", "zero_point_term_to_add_eV": {"r²SCAN+rVV10": -0.08}}, {"quantity": "saddle's energy from the gas", "definition": "The energy of the saddle less that of the reactants apart. It's negative where the saddle lies below the gas's level.", "eV": {"r²SCAN+rVV10": 0.23, "CCSD(T) on a cluster": 0.42, "HSE06-D3(BJ)": 0.25, "rev-vdW-DF2": 0.11, "RPBE": 0.48, "ωB97M-V": 0.39}, "agreement": "The slab's 4 methods with dispersion agree on the sign, and span 0.28 eV, or 122% of r²SCAN+rVV10's value. RPBE, without dispersion, has the same sign as r²SCAN+rVV10.", "zero_point_term_to_add_eV": {"r²SCAN+rVV10": -0.04}}, {"quantity": "reverse barrier", "definition": "The energy of the saddle less that of the path's end.", "eV": {"r²SCAN+rVV10": 0.66, "CCSD(T) on a cluster": 0.74, "HSE06-D3(BJ)": 0.7, "rev-vdW-DF2": 0.59, "RPBE": 0.86, "ωB97M-V": 0.76}, "agreement": "The slab's 4 methods with dispersion span 0.17 eV, or 26% of r²SCAN+rVV10's value.", "zero_point_term_to_add_eV": {"r²SCAN+rVV10": -0.13}}, {"quantity": "largest rise", "definition": "Each method's own largest rise from one state to a later one, between the reactants and the products, among the states that it calculated. In r²SCAN+rVV10 it's from the path's start to the saddle.", "eV": {"r²SCAN+rVV10": 0.35, "CCSD(T) on a cluster": 0.55, "HSE06-D3(BJ)": 0.38, "rev-vdW-DF2": 0.23, "RPBE": 0.48, "ωB97M-V": 0.53}, "agreement": "The slab's 4 methods with dispersion span 0.30 eV, or 86% of r²SCAN+rVV10's value.", "zero_point_term_to_add_eV": {"r²SCAN+rVV10": -0.08}}, {"quantity": "adsorption energy", "definition": "The energy of the path's start less that of the reactants apart. It's negative where the gas binds, before it reacts. Only places near the reacting sites were searched.", "eV": {"r²SCAN+rVV10": -0.12, "CCSD(T) on a cluster": -0.13, "HSE06-D3(BJ)": -0.13, "rev-vdW-DF2": -0.13, "RPBE": 0.05, "ωB97M-V": -0.14}, "agreement": "The slab's 4 methods with dispersion agree on the sign, and span 0.02 eV, or 17% of r²SCAN+rVV10's value. RPBE, without dispersion, has the opposite sign to r²SCAN+rVV10.", "zero_point_term_to_add_eV": {"r²SCAN+rVV10": 0.04}}, {"quantity": "reaction energy", "definition": "The energy of the products apart less that of the reactants apart. It's negative where the step releases energy. The surface after was relaxed from this path's end, and may not be in its lowest form.", "eV": {"r²SCAN+rVV10": -0.28, "CCSD(T) on a cluster": -0.15, "HSE06-D3(BJ)": -0.29, "rev-vdW-DF2": -0.34, "RPBE": -0.44, "ωB97M-V": -0.2}, "agreement": "The slab's 4 methods with dispersion agree on the sign, and span 0.14 eV, or 50% of r²SCAN+rVV10's value. RPBE, without dispersion, has the same sign as r²SCAN+rVV10.", "zero_point_term_to_add_eV": {"r²SCAN+rVV10": 0.06}}, {"quantity": "reaction energy before anything leaves", "definition": "The energy of the path's end less that of the reactants apart.", "eV": {"r²SCAN+rVV10": -0.43, "CCSD(T) on a cluster": -0.32, "HSE06-D3(BJ)": -0.45, "rev-vdW-DF2": -0.48, "RPBE": -0.37, "ωB97M-V": -0.37}, "agreement": "The slab's 4 methods with dispersion agree on the sign, and span 0.11 eV, or 26% of r²SCAN+rVV10's value. RPBE, without dispersion, has the same sign as r²SCAN+rVV10.", "zero_point_term_to_add_eV": {"r²SCAN+rVV10": 0.09}}, {"quantity": "desorption energy of what leaves", "definition": "The energy of the products apart less that of the path's end. It includes the surface's relaxation afterwards, and no barrier to it was searched for.", "eV": {"r²SCAN+rVV10": 0.15, "CCSD(T) on a cluster": 0.17, "HSE06-D3(BJ)": 0.16, "rev-vdW-DF2": 0.14, "RPBE": -0.07, "ωB97M-V": 0.17}, "agreement": "The slab's 4 methods with dispersion agree on the sign, and span 0.03 eV, or 20% of r²SCAN+rVV10's value. RPBE, without dispersion, has the opposite sign to r²SCAN+rVV10.", "zero_point_term_to_add_eV": {"r²SCAN+rVV10": -0.03}}], "rate_constants": {"about": "log₁₀ of rates in s⁻¹ over one saddle at one site, by harmonic transition-state theory. Each takes its method's energies, and r²SCAN+rVV10's quantum vibrations of the atoms that the zero-point terms cover, with those under 50 cm⁻¹ raised to that. The spread is that of the methods with dispersion. It isn't the whole error, since tunnelling, other paths, anharmonic motion and the other atoms' entropy are left out. None is given where a barrier is too low for the theory, or from a molecule that the method binds by under 3kT. They haven't been checked against measurements, and aren't rates of growth or etching.", "tables": [{"of": "From the gas over the saddle. It's for a free site and an ideal gas at 1 Torr, and holds while adsorbed molecules mostly desorb again. None is given where they would mostly fill the site.", "rates": [{"celsius": 700, "log10_per_second": {"r²SCAN+rVV10": 2.6, "CCSD(T) on a cluster": 1.6, "HSE06-D3(BJ)": 2.5, "rev-vdW-DF2": 3.2, "RPBE": 1.2, "ωB97M-V": 1.7}, "spread_in_decades": 1.6}, {"celsius": 900, "log10_per_second": {"r²SCAN+rVV10": 2.9, "CCSD(T) on a cluster": 2.1, "HSE06-D3(BJ)": 2.8, "rev-vdW-DF2": 3.4, "RPBE": 1.8, "ωB97M-V": 2.2}, "spread_in_decades": 1.3}, {"celsius": 1100, "log10_per_second": {"r²SCAN+rVV10": 3.1, "CCSD(T) on a cluster": 2.4, "HSE06-D3(BJ)": 3.0, "rev-vdW-DF2": 3.5, "RPBE": 2.2, "ωB97M-V": 2.5}, "spread_in_decades": 1.1}]}]}, "notes": ["In the potential, 10 of the 10 paths that were found reached the product with no saddle."], "states": {"about": "All of these are r²SCAN+rVV10's, unless a key names another method. An atom's number is its place in the cell, and a bonded neighbour is any atom within about 1.3 times the sum of the covalent radii, which at a saddle can be a mere contact. Energies count from the surface before the step, with any arriving gas far away. An imaginary wavenumber is from DFT's curvature along a direction that the optimiser's model gave, so its size is a lower limit. Stiff vibrations are the harmonic ones above 1300 cm⁻¹, of the atoms around the reacting bonds alone. Atoms' moments are Hirshfeld's. A slab's gap and edges are those of the whole thin slab at its k-points, surface states and underside included, so they aren't the material's own. Those points omit Γ, so they can overstate even the slab's gap, and serve only to compare states. Where a molecule has no bound empty level, its LUMO is a state of its box. The dipole is the whole cell's, and is positive where its positive end is on top.", "in_order": [{"state": "the surface before the step", "is": "a minimum", "lengths_Å": {"C6–H127": 1.1}, "stiff_vibrations_per_cm": [1315, 1317, 2924], "bonded_neighbours_Å": {"C6": "H127 1.10, C18 1.53, C23 1.53, C22 1.53", "H127": "C6 1.10"}, "bader_charges_e": {"C6": 0.02, "H127": -0.04}, "gap_eV": {"r²SCAN+rVV10": 3.37, "HSE06-D3(BJ)": 3.78}, "band_edges_from_the_vacuum_eV": {"r²SCAN+rVV10": {"highest_filled": -3.98, "lowest_empty": -0.61}, "HSE06-D3(BJ)": {"highest_filled": -4.41, "lowest_empty": -0.63}}, "dipole_e_Å": -0.06}, {"state": "the arriving gas", "is": "a molecule of CH₃", "stiff_vibrations_per_cm": [1402, 1403, 3114, 3293, 3294], "bonded_neighbours_Å": {"C129": "H132 1.08, H131 1.08, H130 1.08"}, "bader_charges_e": {"C129": -0.1}, "moments_muB": {"molecule": 1.0, "C129": 0.82}, "homo_lumo_gap_eV": {"r²SCAN+rVV10": 3.84, "HSE06-D3(BJ)": 4.4}}, {"state": "the path's start", "is": "a minimum", "energy_eV": -0.12, "lengths_Å": {"C129–H127": 2.57, "C6–H127": 1.1}, "stiff_vibrations_per_cm": [1319, 1321, 1398, 1399, 2915, 3109, 3285, 3287], "bonded_neighbours_Å": {"C6": "H127 1.10, C23 1.53, C18 1.53, C22 1.53", "H127": "C6 1.10", "C129": "H130 1.08, H132 1.08, H131 1.08"}, "bader_charges_e": {"C6": 0.01, "H127": -0.02, "C129": -0.1, "sum over the atoms from the gas": -0.01}, "moments_muB": {"cell": 1.0, "C129": 0.78}, "gap_eV": {"r²SCAN+rVV10": 1.77, "HSE06-D3(BJ)": 2.35}, "dipole_e_Å": -0.07}, {"state": "the saddle", "is": "a saddle", "energy_eV": 0.23, "lengths_Å": {"C129–H127": 1.44, "C6–H127": 1.3}, "angles_deg": {"C6–H127–C129": 180}, "imaginary_wavenumber_per_cm": 1417, "stiff_vibrations_per_cm": [1360, 1361, 1429, 1431, 3060, 3197, 3197], "bonded_neighbours_Å": {"C6": "H127 1.30, C23 1.52, C18 1.52, C22 1.52", "H127": "C6 1.30", "C129": "H132 1.09, H130 1.09, H131 1.09"}, "bader_charges_e": {"C6": -0.09, "H127": 0.13, "C129": -0.13}, "moments_muB": {"cell": 1.0, "C129": 0.42, "C6": 0.28}, "gap_eV": {"r²SCAN+rVV10": 1.83, "HSE06-D3(BJ)": 2.56}, "dipole_e_Å": -0.14}, {"state": "the path's end", "is": "a minimum", "energy_eV": -0.43, "lengths_Å": {"C129–H127": 1.09, "C6–H127": 2.51}, "bonded_neighbours_Å": {"C6": "C18 1.50, C23 1.50, C22 1.50", "H127": "C129 1.09", "C129": "H132 1.09, H130 1.09, H131 1.09, H127 1.09"}, "bader_charges_e": {"C6": -0.09, "H127": 0.02, "C129": -0.01}, "moments_muB": {"cell": 1.0, "C6": 0.57}, "gap_eV": {"r²SCAN+rVV10": 2.28, "HSE06-D3(BJ)": 2.99}, "dipole_e_Å": -0.13}, {"state": "the surface after the step", "is": "a minimum", "bonded_neighbours_Å": {"C6": "C23 1.50, C18 1.50, C22 1.50"}, "bader_charges_e": {"C6": -0.1}, "moments_muB": {"cell": 1.0, "C6": 0.59}, "gap_eV": {"r²SCAN+rVV10": 2.29, "HSE06-D3(BJ)": 3.02}, "band_edges_from_the_vacuum_eV": {"r²SCAN+rVV10": {"highest_filled": -4.1, "lowest_empty": -1.81}, "HSE06-D3(BJ)": {"highest_filled": -4.49, "lowest_empty": -1.48}}, "dipole_e_Å": -0.12}, {"state": "the leaving gas", "is": "a molecule of CH₄", "lengths_Å": {"C129–H127": 1.09}, "bonded_neighbours_Å": {"H127": "C129 1.09", "C129": "H132 1.09, H131 1.09, H127 1.09, H130 1.09"}, "bader_charges_e": {"H127": -0.01, "C129": 0.02}, "homo_lumo_gap_eV": {"r²SCAN+rVV10": 9.73, "HSE06-D3(BJ)": 10.18}}]}, "structures": {"about": "Positions in Å of the reacting groups and the atoms that hold them, with the vacuum along +z. The slab is periodic in its plane, so two bonded atoms may be printed a cell apart. The minima and saddles are r²SCAN+rVV10's.", "the path's start": "C6 2.52 2.90 11.68; C18 2.52 1.45 11.19; C22 1.26 3.63 11.19; C23 3.77 3.63 11.19; H127 2.51 2.90 12.78; C129 2.04 2.88 15.31; H130 1.82 1.83 15.20; H131 3.03 3.21 15.58; H132 1.25 3.61 15.15", "the saddle": "C6 2.52 2.90 11.65; C18 2.52 1.45 11.20; C22 1.26 3.63 11.20; C23 3.77 3.63 11.20; H127 2.52 2.90 12.95; C129 2.52 2.90 14.39; H130 2.36 1.87 14.66; H131 3.50 3.28 14.66; H132 1.70 3.56 14.66", "the path's end": "C6 2.52 2.90 11.58; C18 2.52 1.46 11.21; C22 1.26 3.63 11.21; C23 3.77 3.63 11.21; H127 2.52 2.91 14.09; C129 2.52 2.91 15.18; H130 2.37 1.89 15.54; H131 3.48 3.28 15.54; H132 1.72 3.55 15.54"}, "run_times": ["relaxations with the learned potential PET-MAD and D3(BJ) (128 atoms): 24 s on 8 vCPUs (AMD EPYC).", "search for the step's paths with the learned potential PET-MAD and D3(BJ) (132 atoms): 702 s on 16 vCPUs (AMD EPYC).", "r²SCAN+rVV10 relaxation in our DFT code, with the learned potential PET-MAD choosing the steps, 2 runs (127 to 128 atoms): 32 to 164 s each on 16 vCPUs (AMD EPYC).", "r²SCAN+rVV10 single point in our DFT code, with a search for lower electronic states, 5 runs (127 to 132 atoms): 52 to 125 s each on 16 vCPUs (AMD EPYC, Intel Xeon).", "r²SCAN+rVV10 relaxation of a molecule in our DFT code, with the learned potential PET-MAD choosing the steps, 2 runs (4 to 5 atoms): 23 to 38 s each on 8 vCPUs (AMD EPYC, Intel Xeon).", "r²SCAN+rVV10 single point of a molecule in our DFT code, with a search for lower electronic states, 2 runs (4 to 5 atoms): 19 to 22 s each on 8 vCPUs (AMD EPYC, Intel Xeon).", "r²SCAN+rVV10 search for saddles and their ends in our DFT code, with the learned potential PET-MAD choosing the steps (132 atoms): 1,297 s on 16 vCPUs (Intel Xeon 6975P-C).", "rev-vdW-DF2 single point of a molecule in our DFT code, with a search for lower electronic states, 2 runs (4 to 5 atoms): 12 to 23 s each on 8 vCPUs (AMD EPYC, Intel Xeon).", "RPBE single point of a molecule in our DFT code, with a search for lower electronic states, 2 runs (4 to 5 atoms): 8 to 17 s each on 8 vCPUs (AMD EPYC, Intel Xeon).", "HSE06-D3(BJ) single point of a molecule in our DFT code, with a search for lower electronic states, 2 runs (4 to 5 atoms): 12 to 23 s each on 8 vCPUs (AMD EPYC, Intel Xeon).", "ωB97M-V single point of a molecule in our DFT code, with a search for lower electronic states, 2 runs (4 to 5 atoms): 27 to 63 s each on 8 vCPUs (AMD EPYC, Intel Xeon).", "rev-vdW-DF2 single point in our DFT code, with a search for lower electronic states (128 atoms): 34 s on 16 vCPUs (AMD EPYC).", "RPBE single point in our DFT code, with a search for lower electronic states (128 atoms): 23 s on 16 vCPUs (AMD EPYC).", "HSE06-D3(BJ) single point in our DFT code, with a search for lower electronic states (128 atoms): 16 s on one H200.", "ωB97M-V single point in our DFT code, with a search for lower electronic states (128 atoms): 30 s on one H200.", "rev-vdW-DF2 single points on 4 structures in our DFT code, with a search for lower electronic states (132 atoms): 325 s on 16 vCPUs (AMD EPYC).", "RPBE single points on 4 structures in our DFT code, with a search for lower electronic states (132 atoms): 189 s on 16 vCPUs (AMD EPYC).", "HSE06-D3(BJ) single points on 4 structures in our DFT code, with a search for lower electronic states (132 atoms): 1,680 s on 16 vCPUs (Intel Xeon).", "ωB97M-V single points on 4 structures in our DFT code, with a search for lower electronic states (132 atoms): 7,755 s on 16 vCPUs (AMD EPYC).", "r²SCAN+rVV10 force constants by finite differences in our DFT code, 5 runs (127 to 132 atoms): 142 to 944 s each on 16 vCPUs (AMD EPYC, Intel Xeon).", "r²SCAN+rVV10 force constants by finite differences in our DFT code, 2 runs (4 to 5 atoms): 78 to 117 s each on 8 vCPUs (AMD EPYC, Intel Xeon).", "single points of a molecule or a capped cluster in HSE06-D3(BJ), ωB97M-V, r²SCAN+rVV10, in a triple-zeta basis, in our DFT code, 7 runs (4 to 18 atoms): 3 to 29 s each on 8 vCPUs (AMD EPYC, Intel Xeon).", "CCSD(T) of a molecule or a capped cluster in a triple-zeta basis, with MP2 in a quadruple-zeta one, in our DFT code, 7 runs (4 to 18 atoms): 3 to 501 s each on 8 vCPUs (AMD EPYC, Intel Xeon)."]}